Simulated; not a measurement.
{"formula": "EuAt2·2H2O", "space_group": "C2/c", "property": "Mössbauer parameters", "of": {"nucleus": "151Eu"}, "method": {"name": "r²SCAN", "program": "dft", "known_error": "In our tests its isomer shifts missed 26 measured ones by 1.3 mm/s on average, of a range of 14."}, "notes": ["The parameters are for atoms at rest. Velocities are for the γ ray of 21.54 keV. The coupling is eQVzz, for the ground level's tabulated quadrupole moment Q of +903 mb (Stone, IAEA, INDC(NDS)-0833, 2021).", "The isomer shift is against EuF₃, from the density at the nucleus by a straight line that is fitted to the measured shifts of 26 sites. It spreads the shifts of Eu(II) about half as widely again as they are measured. For Eu(III) it has held only in oxides and a fluoride. Beside Cl and Br, r²SCAN left that ion partly divalent, and its shift 4 mm/s too low. We haven't compared this nucleus's calculated couplings with measured ones.", "Spin–orbit coupling is left out, which can move the gradients at and beside Eu and At. In our tests it moved some heavy elements' by next to nothing, and Bi's in Bi₂Se₃ by over half.", "The gradients are those of the magnetic state, whose order, uneven filling of the orbitals or slight distortion can give a site a gradient or an asymmetry that the structure's symmetry forbids.", "The remaining notes are on the crystal's structure and ground state.", "Nearly all the compounds of At from which the hull is built are copies of like elements' compounds, so a missing competing phase is likelier than usual.", "r²SCAN can make the volume of a compound of divalent Eu 5% too small. Spin–orbit coupling, left out unless a result names it, is strong in At. In our r²SCAN tests it raised four astatides' formation energies by 0.2 eV per At atom, lowered KAtF₄'s by as much, and narrowed the astatides' gaps by up to 0.9 eV.", "r²SCAN puts europium's filled 4f states too high, so the real gap may be much wider than r²SCAN's.", "The ground state's two gaps alone don't show whether spin–orbit coupling has inverted the bands.", "With spin–orbit coupling a gap in r²SCAN is usually too narrow, unless the bands are inverted, so it needn't be nearer the real one than the gap without.", "r²SCAN can choose the wrong magnetic order, or give one to a crystal that really has none."], "caution": "The crystal's structure or ground state is in some doubt; see the notes after the results.", "values": {"sites": {"Eu": {"isomer_shift_mm_per_s": -15.3, "quadrupole_coupling_mm_per_s": 16.27, "Vzz_1e21_V_per_m2": 12.9, "asymmetry": 0.62, "Vzz_axis": "at 86° to its shortest bond (to O)"}}}, "structure": {"cell": {"a": 10.907, "b": 7.573, "c": 8.397, "beta": 108.57}, "sites": [["Eu", "4e", 0, 0.0919, 0.25], ["O", "8f", 0.0112, 0.1964, 0.9468], ["H", "8f", 0.0622, 0.273, 0.6091], ["H", "8f", 0.0865, 0.2713, 0.957], ["At", "8f", 0.2039, 0.4709, 0.3336]], "relaxed_in": "r²SCAN", "starting_structure": "a guess, made by putting other elements into another crystal's structure, with its cell estimated from like compounds, by learned potentials and a fit to DFT's volumes"}, "ground_state": {"method": "r²SCAN", "program": "dft", "energy_above_hull_meV_per_atom": 3, "magnetic_order": "ferromagnetic", "kind_of_order_is_decided_in_this_method": false}, "notes_on_the_results": {"notes": ["No hyperfine field is given, since in our tests at Eu and Gd its contact part was 3 to 8 times the whole measured field.", "The remaining notes are on the crystal's structure and ground state.", "The magnetic order is undecided, since the lowest states are too close to rank with confidence.", "The gap depends on the order: in r²SCAN and on the same k-points, another state, with opposed spins and no net moment, has a gap that is 0.14 eV wider."]}, "run_times": {"this_property": ["r²SCAN single point with electric field gradients (18 atoms, 144 k-points, spin-polarised): 54 s on 16 vCPUs (Intel Xeon)."]}}